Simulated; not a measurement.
{"formula": "Ti2AlC", "space_group": "P6_3/mmc", "property": "dilute substitutional solute", "of": {"solute": "Mo"}, "method": {"name": "r²SCAN supercell, relaxed in a fixed cell and corrected for its strain", "program": "dft", "known_error": "In pure non-magnetic metals, plain r²SCAN missed 22 measured heats of solution by 0.13 eV on average and up to 0.5, 32 changes of volume by 0.6 Å³ and up to 3.8, with transition metals' the worst, and 18 bindings with a vacancy by 0.07 eV and up to 0.2, and all three heats at saturation were 0.3 to 0.7 eV too high; no compound was checked."}, "notes": ["One atom of Mo took the place of one of Ti or Al or C in a supercell of 96 atoms that repeats every 10.6 Å, and the atoms were relaxed in the fixed cell. Each of three unlike sites was calculated."], "caution": "Some of these results are doubtful; see the notes after them.", "values": {"replaces": "Ti", "heat_of_solution_from_its_element_eV": 0.08, "chemical_potential_of_the_replaced_atom_for_that_heat_from_its_element_eV": -0.66, "heat_of_solution_at_saturation_eV": 0.34, "change_of_volume_Å3_per_solute_atom": -3.6, "strongest_binding_with_a_neighbouring_vacancy_that_is_not_rare_at_that_chemical_potential_eV": -0.02, "that_vacancy_is_of": "C"}, "structure": {"cell": {"a": 3.055, "c": 13.717}, "sites": [["Ti", "4f", "1/3", "2/3", 0.5834], ["Al", "2c", "1/3", "2/3", 0.25], ["C", "2a", 0, 0, 0]], "relaxed_in": "r²SCAN", "starting_structure": "a calculated one from the Materials Project"}, "ground_state": {"method": "r²SCAN", "program": "dft", "energy_above_hull_meV_per_atom": 0, "magnetic_order": "none"}, "notes_on_the_results": {"notes": ["Its heat of solution on Ti is 0.08 eV, counted from bcc Mo (space group Im-3m). That is for the growth of the host that favours the solute most, with a chemical potential, counted from the element at 0 K, of −0.66 eV for Ti, in equilibrium with solid TiAl₂ from the Materials Project and solid Ti₃AlC₂ from the Materials Project. The heat would be 1.29 eV on Al and 3.36 eV on C, in the growth that favours each. So those differences needn't be site preferences. The Mo prefers the site of Ti to that of Al by 1.66 eV where the host is grown poorest in Ti, the site of Ti to that of Al by 0.70 eV where it is poorest in Al, and the site of Ti to that of Al by 0.80 eV where it is poorest in C. At saturation the heat on Ti is 0.34 eV, with chemical potentials, counted from the elements at 0 K, of −0.20 eV for Mo and −0.60 eV for Ti, in equilibrium with solid Mo₃Al from the Materials Project, solid Mo₃Al₈ from the Materials Project and solid Ti₃AlC₂ from the Materials Project. The higher the heat at saturation, the less dissolves.", "With the Mo on Ti, relaxing moves the nearest atoms: 3 C by under 0.01 Å. The Mo stays on the site, and as nearest neighbours has 3 C at 2.11 Å. By the cell's stress and the host's bulk modulus, each atom of Mo would shrink the crystal by 3.6 Å³, or 26% of a mean atom's volume. The Mo has next to no moment.", "On Al the Mo would change the volume by −4.4 Å³, has a moment of 0.11 μB, and has 6 Ti at 2.85 Å and 6 Al at 3.02 Å.", "Its binding energy with a vacancy of C at 2.10 Å is −0.02 eV, which is too little to tell from none. There the Mo, which is on Ti, moves 0.05 Å away from the empty site. With other neighbours it is 0.36 eV for Ti at 2.89 Å, 0.18 eV for Ti at 3.06 Å and −0.15 eV for Al at 2.89 Å. Each is counted from the solute and the vacancy in cells of their own, with every cell corrected for its strain. A lone vacancy takes 1.85 eV on C, 2.66 eV on Al and 4.83 eV on Ti, in the growth for which the heat of solution is given. The vacancies' order may differ at other chemical potentials. No other form of a vacancy was sought, such as one in which another element's atom has moved in or two neighbours have bonded, and that can be much cheaper. A kind that takes over 0.3 eV more than the cheapest is rare, and its binding doesn't count. Some of the cells behind the other figures, with a vacancy of Al, have moments that the real crystal may lack, though those largely cancel. Where a pair has such moments and its lone vacancy has none, its binding may be too high by what they gain.", "With the Mo on C, a check fails. Of the 53 atoms over 5.3 Å away, it moves 1 by more than the 0.5 Å that is allowed. The largest such move is Al's 1.11 Å, so the supercell may be too small for it, or the crystal unstable. That bears only on a much dearer site's figure.", "No site between the atoms was calculated. From the site of C, the Mo moved 2.0 Å and drove one Ti 2.4 Å from its own, so the figures for that site are for a rearranged form, and not for a plain substitution. Each cell without a vacancy was relaxed again after the Mo had been pushed 0.3 Å off its place, so that no symmetry could hold it. That lowered the cell's energy by 2.75 eV for the lone Mo on C, and the results above are for that form. That relaxation also gained 0.05 eV for the lone Mo on Al, but a later run or check failed there, so the results above leave that out. The cells with a vacancy kept their starting symmetry. A lower form may still have been missed. Zero-point motion and the entropy of vibrations are left out."]}, "run_times": {"this_property": ["Choice of a supercell: 2 s on 16 vCPUs (Intel Xeon).", "r²SCAN single point, 4 runs: from 13 s (8 atoms, 2,160 k-points) to 7.3 min (95 atoms, 18 k-points, spin-polarised) on 4 vCPUs, summing to 8.0 min.", "r²SCAN single point, 25 runs: from 46 s (96 atoms, 18 k-points, spin-polarised) to 24 min (96 atoms, 180 k-points) on 16 vCPUs, summing to 2.0 h.", "r²SCAN single point (95 atoms, 180 k-points, spin-polarised): 19 min on 32 vCPUs (Intel Xeon).", "r²SCAN relaxation in a fixed cell, 24 runs (18 k-points): from 36 s (95 atoms, 4 steps) to 21 min (96 atoms, spin-polarised, 6 steps) on 16 vCPUs, summing to 76 min.", "r²SCAN relaxation in a fixed cell, 2 runs (18 k-points): 7.4 min (95 atoms, 5 steps) and 8.0 min (96 atoms, 4 steps) on 4 vCPUs (Intel Xeon).", "r²SCAN single point, out of memory (96 atoms, 180 k-points, spin-polarised): 65 s on 32 vCPUs (Intel Xeon).", "Together these used 65 vCPU-hours.", "Its runs, timed or not, include those on the perfect crystal, but not any shared ones behind its elements' energies and its competing phases."]}}